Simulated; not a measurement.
{"formula": "YZn5", "space_group": "P6/mmm", "property": "optical response and colour of a metal", "method": {"name": "r²SCAN", "program": "dft", "known_error": "In our tests on 21 metals, its reflectance near 633 nm missed the measured one by 4 percentage points in the median, but by 19 to 28 in copper, TiN and AuAl₂, and in an earlier test by 38 in VN."}, "notes": ["The spectrum is that of independent particles, without local fields or spin–orbit coupling. The free electrons' damping isn't calculated, but taken as 0.1 eV. The transitions between bands are smeared by 0.1 eV, and their lifetimes, which would smooth peaks and dips, are left out.", "A reflectance is a flat surface's at normal incidence, and the colour is that of its mirror reflection in daylight. They and ε are means over polarisations. The film is free-standing and has that mean ε, and the sunlight is AM1.5G. The sphere is far smaller than the wavelength, and a value for a range is a mean over photon energy.", "The lowest plasmon is taken as the first energy at which ε₁ rises through zero with an ε₂ under 2, or under 5 if that zero is sharp. The strongest peak of energy loss can lie far higher. Over 8 eV ε₁ often grazes zero, so the plasmon can be many eV wide, and another zero could have counted. Its energy hasn't been tested against measurement."], "structure": {"cell": {"a": 5.266, "c": 4.133}, "sites": [["Y", "1a", 0, 0, 0], ["Zn", "2c", "1/3", "2/3", 0], ["Zn", "3g", 0.5, 0, 0.5]], "relaxed_in": "r²SCAN", "starting_structure": "a calculated one from the Materials Project"}, "values": {"unscreened_plasma_energy_of_free_electrons_eV": 5.37, "least_unscreened_plasma_energy_over_polarisations_eV": 5.11, "polarisation_of_plasmon_and_onset": "along c", "lowest_plasmon_eV": 11.63, "interband_onset_eV": null, "reflectance_percent": {"450 nm": 54, "550 nm": 55, "633 nm": 54, "650 nm": 54}, "permittivity_at_633_nm": {"ε1": 4.9, "ε2": 24}, "interband_ε2": {"0.5 eV": 32, "0.75 eV": 17, "1 eV": 17, "1.25 eV": 19, "1.5 eV": 24, "2 eV": 24, "3 eV": 23, "5 eV": 7.9}, "colour_CIELAB": {"L*": 79, "a*": -1, "b*": 0, "C*": 1}, "sunlight_absorbed_by_an_opaque_piece_percent": 41, "daylight_through_a_10_nm_film_percent": 19, "width_of_hyperbolic_range_eV": 0.0, "absorption_of_a_small_sphere_in_water_um2_per_um3": {"400 to 700 nm": 11, "700 to 1350 nm": 6.1}, "mean_interband_ε2_from_800_to_2500_nm": 20}, "ground_state": {"method": "r²SCAN", "program": "dft", "energy_above_hull_meV_per_atom": 0, "magnetic_order": "none"}, "notes_on_the_results": {"notes": ["The free electrons' plasma energy is 5.37 eV (5.1 across c and 5.8 along c). The plasmon is given for light polarised along c, where the crystal conducts best. That polarisation's ε₁ first rises through zero at 1.13 eV, but with an ε₂ of 18 that is too damped to count as a plasmon. The lowest zero that is sharp, or has little loss, is the plasmon at 11.63 eV.", "Up to 8 eV, the mean ε₂ of the transitions between bands has a local peak of 25 at 2.9 eV. For light polarised along c, the ε₂ of the transitions between bands is already over 1 at 0.3 eV, the lowest energy that is looked at, so no onset is given. A clear window, in which it stays under 1 just above the plasmon, is looked for only where the plasmon lies under 5 eV.", "At 633 nm, by axis, ε is 7.5 + 27i across c and −0.16 + 17i along c. Depending on the polarisation, it reflects 55% across c and 51% along c, a contrast of 4 points.", "The absorption of a small sphere of it in water has no strong, clear peak between 0.5 and 5 eV, but rises to 55 μm² per μm³ by 5 eV. The sphere's plasmon needs ε₁ near −3.5 and a small ε₂.", "From 1.49 eV to 1.96 eV, ε₁ is negative for one polarisation and positive for another, and that is the widest of several such stretches. But to count as hyperbolic it has to be larger in size than ε₂ in both, and no such range is 0.05 eV wide. Within that stretch it comes nearest at 1.68 eV, where ε is 8.6 + 20i across c and −8.2 + 23i along c."]}, "run_times": {"this_property": ["r²SCAN single point with independent-particle optics (6 atoms, 704 k-points, 36 empty bands): 10 min on 4 vCPUs (Intel Xeon 6975P-C)."]}}